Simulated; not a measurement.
{"formula": "BaSr4", "space_group": "R-3m", "property": "electric field gradients and quadrupole couplings", "method": {"name": "r²SCAN", "program": "dft", "known_error": "In our tests on 74 crystals, none a known magnet or with a U, 83 quadrupole couplings lay typically 10% from the measured ones, but small ones can be far off, and in four salts with nearly degenerate d orbitals Fe's Mössbauer splittings were mostly 1.6 to 3 times too large."}, "notes": ["The gradients are for atoms at rest. Vzz is the tensor's principal value of largest size. A coupling is the size of eQVzz/h, for the isotope's tabulated quadrupole moment Q (Stone, IAEA, INDC(NDS)-0833, 2021). A site's number counts its element's sites in the structure's order."], "caution": "Some of these results are doubtful; see the notes after them.", "structure": {"cell": {"a": 4.376, "c": 53.49}, "sites": [["Ba", "3a", 0, 0, 0], ["Sr", "6c", 0, 0, 0.1993], ["Sr", "6c", 0, 0, 0.402]], "relaxed_in": "r²SCAN", "starting_structure": "a calculated one from the Materials Project"}, "values": {"sites": {"Ba": {"Vzz_1e21_V_per_m2": -4.5, "asymmetry": 0.0, "Vzz_axis": "along c", "isotope": "137Ba", "quadrupole_coupling_size_MHz": 25.7, "highest_NQR_line_MHz": 12.8}, "Sr1": {"Vzz_1e21_V_per_m2": 0.83, "asymmetry": 0.0, "isotope": "87Sr", "quadrupole_coupling_size_MHz": 6.14, "highest_NQR_line_MHz": 1.02}, "Sr2": {"Vzz_1e21_V_per_m2": 0.04}}}, "ground_state": {"method": "r²SCAN", "program": "dft", "energy_above_hull_meV_per_atom": 0, "magnetic_order": "antiferromagnetic"}, "notes_on_the_results": {"notes": ["The run for the nuclei lost most of the crystal's weak moments, so its values aren't those of the magnetic state.", "At Sr1 and Sr2, a coarser mesh of k-points may change the gradient by up to a quarter, or by 0.04 × 10²¹ V/m² where it is small.", "At Sr2 the asymmetry comes out as 0.00, and 87Sr's coupling and highest NQR line as 0.276 and 0.046 MHz. Only Vzz is given as a value, and it shows only that the gradient is near zero, since in a metal so small a one may be mostly the k-mesh's noise.", "The remaining notes are on the crystal's structure and ground state.", "DFT often gives a metal weak moments that the real one lacks, so this one's may not be real."]}, "run_times": {"this_property": ["r²SCAN single point with electric field gradients, 2 runs (10 atoms, spin-polarised): 2.1 min (484 k-points) and 5.3 min (722 k-points) on 16 vCPUs (AMD EPYC)."]}}